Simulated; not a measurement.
{"formula": "CaTmInCl6", "space_group": "P-31c", "property": "band gap", "method": {"name": "HSE06, without phonons or spin–orbit coupling", "program": "our DFT code"}, "notes": ["Real 4f levels can lie within the gap, and absorb light below it.", "The gap with spin–orbit coupling isn't calculated, since our PAW files with 4f electrons in the core are only scalar-relativistic.", "Spin–orbit coupling, which is left out, may narrow this gap.", "The remaining notes are on the crystal's structure and ground state.", "Tm is calculated as trivalent, with its 4f electrons held in the core, so their moment and levels are left out. Its PAW file is pslibrary's, regenerated with an added f projector that was set by agreement with VASP.", "Tm's empty 4f level may really lie below the conduction band, and narrow the gap."], "structure": {"cell": {"a": 6.987, "c": 12.936}, "sites": [["Ca", "2c", "1/3", "2/3", 0.25], ["Tm", "2d", "2/3", "1/3", 0.25], ["In", "2b", 0, 0, 0], ["Cl", "12i", 0.0139, 0.3813, 0.6342]], "relaxed_in": "r²SCAN+rVV10", "starting_structure": "a calculated one from the Alexandria database"}, "values": {"band_gap_eV": 4.56, "gap_type": "indirect", "valence_top_at": "Γ", "conduction_bottom_at": "M", "least_direct_gap_eV": 4.71, "least_direct_gap_at": "Γ", "band_gap_with_spin_orbit_eV": null}, "ground_state": {"method": "r²SCAN+rVV10", "program": "our DFT code", "energy_above_hull_meV_per_atom": 26, "band_gap_eV": 3.91, "magnetic_order_without_4f_moments": "none"}, "notes_on_the_results": {"on_the_method": {"known_error": "In our tests on ten ionic halides to which it gave 4 to 6 eV, HSE06 was 1.1 to 2.6 eV narrower than the measured band gap."}}, "run_times": {"this_property": ["Our DFT code, HSE06 single point with band energies (18 atoms, 12 k-points, bands at 4 k-points): 2.2 min on 16 vCPUs (Intel Xeon)."]}}